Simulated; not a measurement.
{"material": "amorphous P₀.₇Mg₀.₃O₂.₀₅ on Si", "family": "amorphous insulators on silicon, germanium and other cubic channels", "design": {"channel": "Si", "host": "P", "guest": "Mg", "share": 0.3, "nitrogen": 0}, "what": "one periodic stack of amorphous P₀.₇Mg₀.₃O₂.₀₅ and Si(001), with two interfaces", "formula": "Mg12O98P28Si88", "method": "A stack is periodic, with two abrupt interfaces on Si(001), and has no native oxide, interlayer, hydrogen or fixed charge. The insulator has just enough extra anions to take the electrons of the faces' cut bonds. The insulator was melted and quenched between the faces by the learned potential PET-MAD, with every mass set to 25 u, under restraints that keep the channel whole, its back bonds free of anions, the anions apart and the film unpolarised. Then r²SCAN relaxed it for up to about eight steps at one k-point, with the channel's inner planes held, and lined up the two sides by the potentials at their atoms. The insulator's edges are medians over 6 cells of the glass alone, which PET-MAD quenched and r²SCAN relaxed. They are from PBE0 with 1/ε∞ of exact exchange, in one snapshot of PET-MAD's zero-point and 300 K vibrations. The channel's edges are HSE06's at r²SCAN's lattice, with the valence edge raised as spin–orbit coupling raises r²SCAN's. The code is our DFT code, but for the channel's lattice and spin–orbit shift and the glass's ε∞, which are VASP's.", "check_against_measurements": {"summary": "This method failed its check, against internal photoemission from one group on 12 channels and photoemission from seven groups on silicon. Between channels, a change in the insulator's conduction edge over the channel's valence edge was 0.68 eV off (root mean square), where 0.5 was allowed and predicting no change gives 0.70. A change of insulator was 0.69 eV off for electrons, against 0.64, and 0.87 for holes, against 0.92. Without silica, both were about twice as far off as predicting no change. Against internal photoemission, the conduction edges of insulators other than silica lay 0.5 eV too low on silicon, on average, and 0.5 eV too high on germanium. Barriers for holes were 0.7 eV too high on average, and Al₂O₃'s and HfO₂'s on silicon 0.9 to 2.3 eV too high. Nine of the alloy channels weren't compared, SiGe among them. The channel's gap, which the barrier for electrons subtracts, is unchecked, as are the density, the permittivity and the bonds.", "properties": {}}, "caveats": ["The potential feels no long-range field, and it sets where the ions near the interface end up, and so the interface's dipole. Melting eight pairs again in r²SCAN moved their mean barriers by up to 0.7 eV, and the standard errors leave that out.", "A stack has a gap if r²SCAN gives it over 0.3 eV at its one k-point. The others are averaged in, and the mean is unsound if they are the majority.", "By our own rule, a cell is partly crystallised if its cations' strongest Bragg peak is over half a perfect crystal's. Glassy ones have 0.15 to 0.4 of it, and some lie between.", "The hybrid's gaps of these glasses can miss those of real films by about 2 eV either way. Silica's is 9.9 eV against a measured 8.9 (Afanas'ev and Stesmans, 2000)."], "this_stack": {"electron_barrier_ev": null, "hole_barrier_ev": null, "r2scan_gap_at_one_k_point_ev": 0.079}, "mean_of_all_stacks": {"electron_barrier_ev": null, "hole_barrier_ev": null, "percent_with_a_gap": 30.0}, "partly_crystallised": false, "strongest_bragg_peak_of_the_cations": 0.189, "mean_atom_of_the_channel_faces": {"bonds_to_insulator_anions": 2.125, "bonds_to_insulator_cations": 0.0, "bonds_along_the_face": 0.0, "share_with_under_four_bonds": 0.0}, "largest_force_left_ev_angstrom": 0.109, "quench_ps": 13.8, "structure_from_learned_potential": {"lattice_angstrom": [[10.88, 0.0, 0.0], [0.0, 10.88, 0.0], [0.0, 0.0, 33.57]], "sites_fractional": [["Si", 0.9915, 0.9729, 0.4044], ["Si", 0.2559, 0.2863, 0.4212], ["Si", 0.0111, 0.5158, 0.4081], ["Si", 0.2866, 0.7718, 0.401], ["Si", 0.4781, 0.9965, 0.3999], ["Si", 0.7595, 0.2355, 0.4008], ["Si", 0.4797, 0.4723, 0.4093], ["Si", 0.7735, 0.7777, 0.4102], ["Si", 0.1255, 0.3698, 0.3687], ["Si", 0.3668, 0.1385, 0.3623], ["Si", 0.1313, 0.8693, 0.3632], ["Si", 0.3821, 0.6145, 0.3647], ["Si", 0.6276, 0.3744, 0.3666], ["Si", 0.8873, 0.1164, 0.3619], ["Si", 0.6317, 0.8795, 0.3661], ["Si", 0.8738, 0.6304, 0.3668], ["Si", 0.0051, 0.2514, 0.3245], ["Si", 0.2507, 0.0032, 0.3237], ["Si", 0.0001, 0.7476, 0.3242], ["Si", 0.2473, 0.4975, 0.3254], ["Si", 0.5025, 0.2529, 0.324], ["Si", 0.7515, 0.9995, 0.3234], ["Si", 0.505, 0.7495, 0.3255], ["Si", 0.7511, 0.5017, 0.326], ["Si", 0.125, 0.125, 0.2836], ["Si", 0.375, 0.375, 0.2836], ["Si", 0.125, 0.625, 0.2836], ["Si", 0.375, 0.875, 0.2836], ["Si", 0.625, 0.125, 0.2836], ["Si", 0.875, 0.375, 0.2836], ["Si", 0.625, 0.625, 0.2836], ["Si", 0.875, 0.875, 0.2836], ["Si", 0.0, 0.0, 0.2431], ["Si", 0.25, 0.25, 0.2431], ["Si", 0.0, 0.5, 0.2431], ["Si", 0.25, 0.75, 0.2431], ["Si", 0.5, 0.0, 0.2431], ["Si", 0.75, 0.25, 0.2431], ["Si", 0.5, 0.5, 0.2431], ["Si", 0.75, 0.75, 0.2431], ["Si", 0.125, 0.375, 0.2026], ["Si", 0.375, 0.125, 0.2026], ["Si", 0.125, 0.875, 0.2026], ["Si", 0.375, 0.625, 0.2026], ["Si", 0.625, 0.375, 0.2026], ["Si", 0.875, 0.125, 0.2026], ["Si", 0.625, 0.875, 0.2026], ["Si", 0.875, 0.625, 0.2026], ["Si", 0.0, 0.25, 0.162], ["Si", 0.25, 0.0, 0.162], ["Si", 0.0, 0.75, 0.162], ["Si", 0.25, 0.5, 0.162], ["Si", 0.5, 0.25, 0.162], ["Si", 0.75, 0.0, 0.162], ["Si", 0.5, 0.75, 0.162], ["Si", 0.75, 0.5, 0.162], ["Si", 0.125, 0.125, 0.1215], ["Si", 0.375, 0.375, 0.1215], ["Si", 0.125, 0.625, 0.1215], ["Si", 0.375, 0.875, 0.1215], ["Si", 0.625, 0.125, 0.1215], ["Si", 0.875, 0.375, 0.1215], ["Si", 0.625, 0.625, 0.1215], ["Si", 0.875, 0.875, 0.1215], ["Si", 0.0024, 0.0006, 0.0805], ["Si", 0.2507, 0.2436, 0.0819], ["Si", 0.9981, 0.5012, 0.0806], ["Si", 0.2478, 0.7585, 0.0783], ["Si", 0.5046, 0.9956, 0.077], ["Si", 0.7451, 0.2497, 0.0823], ["Si", 0.4944, 0.5074, 0.0828], ["Si", 0.747, 0.7531, 0.0777], ["Si", 0.1174, 0.3606, 0.0433], ["Si", 0.3748, 0.1256, 0.0395], ["Si", 0.1309, 0.8927, 0.0352], ["Si", 0.3781, 0.6317, 0.0395], ["Si", 0.6208, 0.3818, 0.0452], ["Si", 0.8684, 0.1226, 0.0427], ["Si", 0.6189, 0.8671, 0.0301], ["Si", 0.8715, 0.6212, 0.0385], ["Si", 0.9583, 0.274, 0.0024], ["Si", 0.2729, 0.0135, 0.989], ["Si", 0.9831, 0.77, 0.0015], ["Si", 0.2569, 0.4796, 0.0092], ["Si", 0.468, 0.2901, 0.0064], ["Si", 0.7828, 0.9802, 0.9968], ["Si", 0.5254, 0.6955, 0.9883], ["Si", 0.7418, 0.4842, 0.9983], ["O", 0.6425, 0.6013, 0.9885], ["P", 0.1731, 0.6532, 0.6792], ["O", 0.5374, 0.6108, 0.685], ["O", 0.0072, 0.2336, 0.5929], ["O", 0.5082, 0.985, 0.6002], ["O", 0.6905, 0.9873, 0.4851], ["Mg", 0.4671, 0.2495, 0.5278], ["P", 0.3578, 0.852, 0.6711], ["O", 0.1362, 0.1318, 0.6481], ["O", 0.3911, 0.4883, 0.8551], ["O", 0.3931, 0.169, 0.8117], ["O", 0.7532, 0.5213, 0.674], ["O", 0.044, 0.1648, 0.7266], ["O", 0.1908, 0.3674, 0.4578], ["P", 0.4103, 0.8055, 0.8173], ["O", 0.0319, 0.9362, 0.8561], ["P", 0.0518, 0.2298, 0.6349], ["O", 0.5784, 0.3584, 0.8435], ["O", 0.9962, 0.0039, 0.9268], ["O", 0.7073, 0.408, 0.9533], ["O", 0.7385, 0.4487, 0.4737], ["Mg", 0.989, 0.7818, 0.8314], ["P", 0.8591, 0.3879, 0.4688], ["O", 0.1073, 0.1493, 0.5051], ["O", 0.3373, 0.7617, 0.8518], ["O", 0.609, 0.0359, 0.849], ["O", 0.1283, 0.3639, 0.6394], ["O", 0.5485, 0.0475, 0.773], ["O", 0.7213, 0.7155, 0.448], ["O", 0.2766, 0.9583, 0.6677], ["O", 0.1483, 0.405, 0.5308], ["O", 0.2093, 0.317, 0.9125], ["O", 0.683, 0.7612, 0.746], ["O", 0.9956, 0.5193, 0.9225], ["Mg", 0.3544, 0.812, 0.9167], ["O", 0.5173, 0.4263, 0.9127], ["Mg", 0.7631, 0.2789, 0.8558], ["O", 0.4198, 0.7336, 0.7793], ["O", 0.9056, 0.7928, 0.7363], ["O", 0.018, 0.3971, 0.7137], ["P", 0.2397, 0.4229, 0.4985], ["O", 0.9056, 0.3179, 0.5033], ["P", 0.1616, 0.6634, 0.4656], ["O", 0.8781, 0.8681, 0.9875], ["O", 0.2437, 0.1471, 0.4425], ["O", 0.2365, 0.9639, 0.4886], ["O", 0.2621, 0.752, 0.4493], ["O", 0.39, 0.3504, 0.4159], ["P", 0.4342, 0.8782, 0.5908], ["O", 0.8853, 0.8767, 0.4167], ["O", 0.061, 0.7159, 0.4882], ["O", 0.9405, 0.2465, 0.6635], ["O", 0.7127, 0.8505, 0.8817], ["O", 0.828, 0.5853, 0.7605], ["P", 0.9586, 0.5156, 0.8739], ["O", 0.3477, 0.9036, 0.972], ["O", 0.4761, 0.8598, 0.6929], ["Mg", 0.8488, 0.4622, 0.7212], ["P", 0.6075, 0.3329, 0.9326], ["Mg", 0.7358, 0.6946, 0.8535], ["O", 0.0405, 0.7167, 0.9578], ["O", 0.8326, 0.2801, 0.7282], ["Mg", 0.2345, 0.466, 0.8778], ["O", 0.6066, 0.5795, 0.8624], ["O", 0.3834, 0.8829, 0.4038], ["P", 0.3749, 0.9696, 0.5153], ["P", 0.9021, 0.1144, 0.9294], ["O", 0.6493, 0.6366, 0.6177], ["P", 0.9631, 0.2674, 0.7129], ["Mg", 0.5187, 0.7336, 0.7306], ["P", 0.242, 0.3907, 0.6657], ["O", 0.5697, 0.4322, 0.6386], ["O", 0.3292, 0.0662, 0.7459], ["O", 0.2964, 0.2956, 0.6903], ["Mg", 0.501, 0.1908, 0.8573], ["O", 0.4986, 0.0447, 0.4455], ["P", 0.6233, 0.0895, 0.4672], ["O", 0.6522, 0.2413, 0.9029], ["P", 0.6823, 0.0575, 0.7976], ["P", 0.4047, 0.0656, 0.7825], ["P", 0.5242, 0.4694, 0.8645], ["P", 0.1602, 0.0737, 0.4732], ["P", 0.5757, 0.6413, 0.5774], ["O", 0.3611, 0.3862, 0.9911], ["O", 0.3366, 0.4355, 0.63], ["O", 0.5221, 0.7701, 0.5707], ["O", 0.381, 0.7995, 0.6261], ["O", 0.3697, 0.9431, 0.8082], ["O", 0.1542, 0.5279, 0.9757], ["O", 0.873, 0.3938, 0.9993], ["O", 0.1561, 0.1097, 0.8857], ["O", 0.075, 0.4836, 0.8524], ["O", 0.8221, 0.7663, 0.8059], ["O", 0.7108, 0.1906, 0.8076], ["O", 0.9688, 0.2099, 0.957], ["Mg", 0.6457, 0.5964, 0.4807], ["O", 0.9575, 0.4832, 0.4527], ["O", 0.0568, 0.0207, 0.4458], ["O", 0.0899, 0.6711, 0.7169], ["O", 0.8582, 0.3025, 0.4302], ["O", 0.2935, 0.73, 0.6895], ["O", 0.2263, 0.5183, 0.6871], ["O", 0.1027, 0.9046, 0.7219], ["O", 0.9166, 0.649, 0.8663], ["O", 0.3683, 0.3825, 0.5061], ["O", 0.1887, 0.892, 0.9105], ["O", 0.5118, 0.5467, 0.4474], ["P", 0.8036, 0.7217, 0.7627], ["O", 0.2284, 0.1261, 0.9569], ["O", 0.1996, 0.6242, 0.9102], ["P", 0.2513, 0.1856, 0.9139], ["O", 0.1258, 0.6053, 0.423], ["O", 0.0829, 0.7672, 0.7839], ["P", 0.102, 0.6008, 0.9402], ["O", 0.2457, 0.5665, 0.4878], ["O", 0.4918, 0.9181, 0.899], ["O", 0.6441, 0.6032, 0.5416], ["O", 0.4605, 0.6991, 0.9469], ["O", 0.5361, 0.255, 0.964], ["O", 0.8742, 0.1635, 0.8897], ["P", 0.6308, 0.5542, 0.6588], ["Mg", 0.0336, 0.2712, 0.5391], ["Mg", 0.1856, 0.0697, 0.7053], ["O", 0.3717, 0.1028, 0.5285], ["O", 0.462, 0.5527, 0.5855], ["O", 0.8537, 0.4282, 0.8698], ["O", 0.4765, 0.3192, 0.5818], ["O", 0.7906, 0.0605, 0.9534], ["O", 0.5924, 0.2041, 0.4902], ["P", 0.0988, 0.9766, 0.8924], ["O", 0.6887, 0.1322, 0.4263], ["O", 0.3298, 0.8908, 0.5594], ["P", 0.4598, 0.424, 0.6085], ["P", 0.0515, 0.7952, 0.7415], ["P", 0.5924, 0.9071, 0.8696], ["O", 0.3794, 0.1652, 0.8999], ["O", 0.1195, 0.6733, 0.6403], ["O", 0.5527, 0.8215, 0.8319]]}, "structure_after_r2scan": {"lattice_angstrom": [[10.88, 0.0, 0.0], [0.0, 10.88, 0.0], [0.0, 0.0, 33.57]], "sites_fractional": [["Si", 0.9811, 0.9721, 0.4042], ["Si", 0.2436, 0.2996, 0.4246], ["Si", 0.0076, 0.5171, 0.4075], ["Si", 0.2792, 0.7738, 0.4024], ["Si", 0.4862, 0.9829, 0.404], ["Si", 0.7492, 0.2441, 0.4029], ["Si", 0.4704, 0.4716, 0.4088], ["Si", 0.7695, 0.7733, 0.4105], ["Si", 0.1214, 0.368, 0.3686], ["Si", 0.3919, 0.1206, 0.3604], ["Si", 0.1271, 0.873, 0.3641], ["Si", 0.3733, 0.616, 0.3655], ["Si", 0.6293, 0.3852, 0.367], ["Si", 0.8741, 0.1169, 0.3647], ["Si", 0.6301, 0.8738, 0.3644], ["Si", 0.8732, 0.6319, 0.366], ["Si", 0.999, 0.2462, 0.3256], ["Si", 0.2503, 0.0026, 0.3243], ["Si", 0.001, 0.7494, 0.324], ["Si", 0.2449, 0.4962, 0.3254], ["Si", 0.5087, 0.2585, 0.3245], ["Si", 0.7491, 0.9984, 0.3233], ["Si", 0.4997, 0.7459, 0.3254], ["Si", 0.7522, 0.5042, 0.3249], ["Si", 0.125, 0.125, 0.2836], ["Si", 0.375, 0.375, 0.2836], ["Si", 0.125, 0.625, 0.2836], ["Si", 0.375, 0.875, 0.2836], ["Si", 0.625, 0.125, 0.2836], ["Si", 0.875, 0.375, 0.2836], ["Si", 0.625, 0.625, 0.2836], ["Si", 0.875, 0.875, 0.2836], ["Si", 0.0, 0.0, 0.2431], ["Si", 0.25, 0.25, 0.2431], ["Si", 0.0, 0.5, 0.2431], ["Si", 0.25, 0.75, 0.2431], ["Si", 0.5, 0.0, 0.2431], ["Si", 0.75, 0.25, 0.2431], ["Si", 0.5, 0.5, 0.2431], ["Si", 0.75, 0.75, 0.2431], ["Si", 0.125, 0.375, 0.2026], ["Si", 0.375, 0.125, 0.2026], ["Si", 0.125, 0.875, 0.2026], ["Si", 0.375, 0.625, 0.2026], ["Si", 0.625, 0.375, 0.2026], ["Si", 0.875, 0.125, 0.2026], ["Si", 0.625, 0.875, 0.2026], ["Si", 0.875, 0.625, 0.2026], ["Si", 0.0, 0.25, 0.162], ["Si", 0.25, 0.0, 0.162], ["Si", 0.0, 0.75, 0.162], ["Si", 0.25, 0.5, 0.162], ["Si", 0.5, 0.25, 0.162], ["Si", 0.75, 0.0, 0.162], ["Si", 0.5, 0.75, 0.162], ["Si", 0.75, 0.5, 0.162], ["Si", 0.125, 0.125, 0.1215], ["Si", 0.375, 0.375, 0.1215], ["Si", 0.125, 0.625, 0.1215], ["Si", 0.375, 0.875, 0.1215], ["Si", 0.625, 0.125, 0.1215], ["Si", 0.875, 0.375, 0.1215], ["Si", 0.625, 0.625, 0.1215], ["Si", 0.875, 0.875, 0.1215], ["Si", 0.004, 0.9992, 0.0804], ["Si", 0.251, 0.2442, 0.0823], ["Si", 0.9992, 0.4998, 0.0811], ["Si", 0.2479, 0.7593, 0.0784], ["Si", 0.5047, 0.9955, 0.0777], ["Si", 0.7465, 0.2487, 0.0826], ["Si", 0.4942, 0.5082, 0.0831], ["Si", 0.7468, 0.7532, 0.0779], ["Si", 0.1175, 0.3603, 0.0439], ["Si", 0.377, 0.1271, 0.0408], ["Si", 0.1332, 0.8927, 0.0349], ["Si", 0.3761, 0.6316, 0.0401], ["Si", 0.6211, 0.3815, 0.0468], ["Si", 0.8689, 0.1212, 0.0433], ["Si", 0.6184, 0.8685, 0.0311], ["Si", 0.874, 0.622, 0.04], ["Si", 0.9576, 0.2736, 0.0033], ["Si", 0.2777, 0.0152, 0.9904], ["Si", 0.9847, 0.7695, 0.0023], ["Si", 0.2566, 0.4792, 0.0097], ["Si", 0.4693, 0.2912, 0.0075], ["Si", 0.7838, 0.9789, 0.9978], ["Si", 0.5263, 0.6968, 0.9901], ["Si", 0.7413, 0.4834, 0.9996], ["O", 0.6447, 0.6034, 0.9918], ["P", 0.1693, 0.669, 0.6779], ["O", 0.5386, 0.6233, 0.6858], ["O", 0.0047, 0.2465, 0.594], ["O", 0.5067, 0.9872, 0.5939], ["O", 0.7443, 0.0384, 0.472], ["Mg", 0.4534, 0.2536, 0.533], ["P", 0.3558, 0.8681, 0.6719], ["O", 0.133, 0.1459, 0.6495], ["O", 0.3943, 0.4927, 0.8567], ["O", 0.3969, 0.1773, 0.8145], ["O", 0.755, 0.5443, 0.6694], ["O", 0.037, 0.1818, 0.7285], ["O", 0.189, 0.3803, 0.4615], ["P", 0.4139, 0.8146, 0.8191], ["O", 0.0416, 0.9281, 0.8601], ["P", 0.0493, 0.2436, 0.6358], ["O", 0.5815, 0.3613, 0.8455], ["O", 0.9997, 0.0047, 0.9297], ["O", 0.7079, 0.4115, 0.955], ["O", 0.7213, 0.4489, 0.4674], ["Mg", 0.992, 0.7829, 0.8311], ["P", 0.8453, 0.3919, 0.4691], ["O", 0.0816, 0.1712, 0.4999], ["O", 0.3423, 0.7725, 0.8543], ["O", 0.6147, 0.0413, 0.8498], ["O", 0.1246, 0.378, 0.6409], ["O", 0.5496, 0.0562, 0.7743], ["O", 0.7074, 0.7189, 0.4481], ["O", 0.2799, 0.9783, 0.6694], ["O", 0.1471, 0.4135, 0.5343], ["O", 0.213, 0.3169, 0.9136], ["O", 0.6807, 0.7807, 0.7478], ["O", 0.9938, 0.5206, 0.9237], ["Mg", 0.3648, 0.8193, 0.9176], ["O", 0.5184, 0.4273, 0.9143], ["Mg", 0.7672, 0.2792, 0.8567], ["O", 0.4211, 0.7427, 0.7812], ["O", 0.9028, 0.8177, 0.7375], ["O", 0.0145, 0.4129, 0.7134], ["P", 0.2386, 0.4354, 0.5025], ["O", 0.8885, 0.349, 0.5084], ["P", 0.1507, 0.6664, 0.4667], ["O", 0.8772, 0.8653, 0.989], ["O", 0.2331, 0.1561, 0.4418], ["O", 0.2156, 0.9804, 0.4916], ["O", 0.2466, 0.7601, 0.4504], ["O", 0.3823, 0.3459, 0.4149], ["P", 0.4219, 0.8854, 0.589], ["O", 0.8824, 0.8696, 0.4174], ["O", 0.0435, 0.7131, 0.4872], ["O", 0.9369, 0.2596, 0.6643], ["O", 0.7218, 0.8549, 0.8819], ["O", 0.8288, 0.6043, 0.7569], ["P", 0.9584, 0.5157, 0.8747], ["O", 0.3644, 0.9119, 0.9747], ["O", 0.4745, 0.8702, 0.6935], ["Mg", 0.8461, 0.4823, 0.7173], ["P", 0.6093, 0.3349, 0.9339], ["Mg", 0.738, 0.698, 0.8533], ["O", 0.0413, 0.716, 0.9592], ["O", 0.827, 0.301, 0.7277], ["Mg", 0.2357, 0.4655, 0.8777], ["O", 0.61, 0.5826, 0.865], ["O", 0.3819, 0.8794, 0.4062], ["P", 0.3508, 0.9972, 0.5197], ["P", 0.9035, 0.1133, 0.9304], ["O", 0.6314, 0.6529, 0.6156], ["P", 0.9579, 0.2836, 0.7133], ["Mg", 0.5182, 0.7452, 0.7314], ["P", 0.2321, 0.4037, 0.6701], ["O", 0.5699, 0.4449, 0.6392], ["O", 0.3286, 0.0777, 0.7487], ["O", 0.2757, 0.3091, 0.6971], ["Mg", 0.5049, 0.194, 0.8599], ["O", 0.5216, 0.0116, 0.4499], ["P", 0.6275, 0.1025, 0.4662], ["O", 0.6565, 0.2435, 0.9047], ["P", 0.685, 0.062, 0.7977], ["P", 0.4062, 0.0754, 0.7847], ["P", 0.5271, 0.4729, 0.866], ["P", 0.1428, 0.0863, 0.4724], ["P", 0.5555, 0.6452, 0.5758], ["O", 0.3623, 0.3867, 0.9924], ["O", 0.338, 0.4394, 0.6369], ["O", 0.4915, 0.7683, 0.5671], ["O", 0.3755, 0.8149, 0.6268], ["O", 0.3743, 0.9524, 0.8104], ["O", 0.1535, 0.5268, 0.9767], ["O", 0.8723, 0.3943, 0.0013], ["O", 0.161, 0.107, 0.8883], ["O", 0.0747, 0.4816, 0.8538], ["O", 0.8242, 0.7729, 0.8066], ["O", 0.7169, 0.1938, 0.808], ["O", 0.9665, 0.2128, 0.9577], ["Mg", 0.6301, 0.596, 0.48], ["O", 0.9431, 0.4815, 0.4497], ["O", 0.0485, 0.0233, 0.4444], ["O", 0.0774, 0.6935, 0.713], ["O", 0.8507, 0.2852, 0.4367], ["O", 0.2864, 0.7479, 0.69], ["O", 0.2189, 0.5349, 0.6893], ["O", 0.103, 0.9241, 0.7236], ["O", 0.9178, 0.649, 0.8664], ["O", 0.3678, 0.396, 0.5095], ["O", 0.1948, 0.8947, 0.917], ["O", 0.493, 0.5474, 0.4475], ["P", 0.803, 0.7392, 0.7624], ["O", 0.2328, 0.129, 0.9591], ["O", 0.1997, 0.6225, 0.9111], ["P", 0.2553, 0.1859, 0.9156], ["O", 0.1235, 0.6005, 0.4245], ["O", 0.0827, 0.7748, 0.7825], ["P", 0.1017, 0.6001, 0.9409], ["O", 0.2393, 0.5784, 0.4909], ["O", 0.505, 0.9233, 0.9017], ["O", 0.6242, 0.6051, 0.5403], ["O", 0.4596, 0.6978, 0.9491], ["O", 0.5394, 0.257, 0.9656], ["O", 0.8759, 0.1597, 0.8904], ["P", 0.6277, 0.5709, 0.6572], ["Mg", 0.0226, 0.2864, 0.5398], ["Mg", 0.1848, 0.0898, 0.7069], ["O", 0.3303, 0.1277, 0.5345], ["O", 0.4476, 0.5526, 0.5867], ["O", 0.8533, 0.4284, 0.8719], ["O", 0.4682, 0.3192, 0.587], ["O", 0.7918, 0.0596, 0.9547], ["O", 0.5728, 0.1844, 0.4972], ["P", 0.1048, 0.9739, 0.8963], ["O", 0.631, 0.1842, 0.4253], ["O", 0.3094, 0.9066, 0.5608], ["P", 0.4539, 0.4282, 0.6121], ["P", 0.049, 0.813, 0.7411], ["P", 0.6012, 0.9124, 0.8706], ["O", 0.3839, 0.1642, 0.9024], ["O", 0.124, 0.6814, 0.6376], ["O", 0.5569, 0.8274, 0.8336]]}, "definitions": "The barrier for holes is the channel's valence edge less the insulator's, and that for electrons is the insulator's conduction edge less the channel's. By our own rule, the glass's valence edge passes over one filled level for every 20 anions, which in oxides usually puts it 0.2 to 0.7 eV under the highest, and with nitrogen can put it further. Its conduction edge passes over up to as many empty levels that are spread over fewer than ten atoms.", "notes_on_the_results": {"why_null": "Most of this design's stacks have no gap, so charge can cross their interfaces and pin the line-up. The mean barriers are left null, as are those of each stack with no gap."}, "run_times": ["r²SCAN and HSE06 on the channel's crystal in our DFT code (8 atoms): 26 s on 16 vCPUs (Intel Xeon).", "melt, quench and vibrations of the glass with PET-MAD, 6 runs (113 atoms): 2,626 to 3,773 s each on 4 vCPUs (AMD EPYC).", "r²SCAN relaxation of the glass in our DFT code, 6 runs (113 atoms): 287 to 612 s each on 16 vCPUs (AMD EPYC, Intel Xeon).", "levels of the glass in our DFT code, once with HSE06 and twice with dielectric-dependent PBE0, 6 runs (113 atoms): 266 to 525 s each on 16 vCPUs (AMD EPYC).", "melt and quench of the insulator on the channel with PET-MAD, 10 runs (226 atoms): 773 to 1,288 s each on 16 vCPUs (AMD EPYC, Intel Xeon).", "r²SCAN relaxation of the stack in our DFT code, 10 runs (226 atoms): 145 to 548 s each on 16 vCPUs (AMD EPYC, Intel Xeon)."]}